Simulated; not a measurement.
{"formula": "C6H24F6N2O2Sn", "space_group": "C2/m", "property": "orbital make-up of the electronic states", "method": {"name": "r²SCAN+rVV10, with Löwdin's projections of the states", "program": "our DFT code", "known_error": "In our tests on 61 crystals, our DFT code and VASP agreed within 0.05 eV on a centre and 1 point on a share nine times in ten, but another choice of orbitals often changes a share by 10 to 60% of itself, and typically moves a centre by 0.1 eV, or by 0.3 for an early metal's d and 0.7 for a metal's p."}, "notes": ["Our DFT code projects the states on free atoms' orbitals, made orthogonal by Löwdin's method, and our own script averages over energy, so counts and shares are approximate.", "A shell's centre is the mean energy of the middle 80% of its filled states, over all its element's atoms, and its marks are the means around their 10% and 90% points. Its count includes its share of the bonds, so a formally empty shell has one too.", "Energies are from the valence-band top, and states are counted down to −12 eV, or −17 for Sn 5s. A shell may have gaps between its marks, so its centre is a mean and needn't be a level. Weight in a distant band can pull a mark far out, and the centre too.", "The shares of the highest filled and the lowest empty state are means over any states that are degenerate with them. Those within 0.3 eV can differ, since a flatter band nearby can outweigh that state.", "The rest of the states lies in shells that aren't named, such as most elements' outer s, or in no orbital, as between the atoms.", "These states are calculated without spin–orbit coupling, which would split Sn 5p.", "The remaining notes are on the crystal's structure and ground state.", "In a crystal of molecules, the gap in r²SCAN+rVV10 was typically 35 to 45% narrower than by G₀W₀ in our tests."], "caution": "Some of these results are doubtful; see the notes after them.", "structure": {"cell": {"a": 14.561, "b": 7.235, "c": 7.757, "beta": 119.1}, "sites": [["N", "4i", 0.2357, 0, 0.7201], ["H", "4i", 0.2094, 0, 0.9643], ["H", "4i", 0.3024, 0, 0.7011], ["H", "8j", 0.0398, 0.3923, 0.2421], ["H", "8j", 0.1072, 0.1751, 0.6526], ["H", "8j", 0.1471, 0.1611, 0.4683], ["H", "8j", 0.1762, 0.377, 0.0013], ["H", "8j", 0.2243, 0.2897, 0.6892], ["Sn", "2a", 0, 0, 0], ["C", "4i", 0.2758, 0, 0.9364], ["C", "8j", 0.1739, 0.1696, 0.6255], ["O", "4i", 0.416, 0, 0.6957], ["F", "4i", 0.1483, 0, 0.2049], ["F", "8j", 0.0309, 0.1929, 0.8543]], "relaxed_in": "r²SCAN+rVV10", "starting_structure": "a calculated one from the Materials Project"}, "values": {"filled_shells": {"N 2p": {"electrons_per_atom": 3.8, "centre_eV": -6.36, "lower_mark_eV": -11.6, "upper_mark_eV": -1.8}, "H 1s": {"electrons_per_atom": 0.7, "centre_eV": -4.79, "lower_mark_eV": -11.0, "upper_mark_eV": -1.9}, "Sn 5s": {"electrons_per_atom": 0.5, "centre_eV": -5.9, "lower_mark_eV": -6.4, "upper_mark_eV": -5.5}, "Sn 5p": {"electrons_per_atom": 0.7, "centre_eV": -3.54, "lower_mark_eV": -4.0, "upper_mark_eV": -2.3}, "C 2p": {"electrons_per_atom": 3.2, "centre_eV": -3.3, "lower_mark_eV": -6.0, "upper_mark_eV": -1.6}, "O 2p": {"electrons_per_atom": 5.0, "centre_eV": -2.28, "lower_mark_eV": -6.1, "upper_mark_eV": 0.0}, "F 2p": {"electrons_per_atom": 5.6, "centre_eV": -2.03, "lower_mark_eV": -4.1, "upper_mark_eV": -1.1}}, "shares_within_0.3_eV_of_the_valence_band_top_percent": {"O 2p": 86, "N 2p": 5, "C 2p": 2, "H 1s": 2, "F 2p": 2, "the rest": 1}, "shares_within_0.3_eV_of_the_conduction_band_bottom_percent": {"Sn 5s": 45, "F 2p": 19, "H 1s": 17, "C 2p": 2, "O 2p": 1, "N 2p": 1, "the rest": 16}, "shares_of_the_highest_filled_state_percent": {"O 2p": 86, "N 2p": 6, "H 1s": 2, "F 2p": 2, "C 2p": 2, "the rest": 1}, "shares_of_the_lowest_empty_state_percent": {"Sn 5s": 40, "H 1s": 21, "F 2p": 16, "C 2p": 1, "O 2p": 1, "N 2p": 1, "the rest": 20}}, "ground_state": {"method": "r²SCAN+rVV10", "program": "our DFT code", "energy_above_hull_meV_per_atom": 72, "magnetic_order": "none"}, "notes_on_the_results": {"notes": ["What a shell has below the lowest energy that is counted, as in the 2s bands of N, O and F, is left out, so its count can be short. That limit may run through a band here, so the marks and centres of N 2p and H 1s may depend on it."]}, "run_times": {"this_property": ["Our DFT code, r²SCAN+rVV10 single point with density of states (41 atoms, 4×4×4 k-mesh, 648-point k-mesh for the density of states): 45 s on 16 vCPUs (AMD EPYC)."]}}